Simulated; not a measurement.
{"step": "NH* → H* + N*", "face": "Ru(0001)", "about": "Part of a network of reactions for the thermal atomic layer deposition of Ru on itself. The slab was cut from the crystal at rev-vdW-DF2's lattice (a = 2.711, c = 4.276 Å), and is 6.4 Å thick, with its lowest 50% of atoms held. In rev-vdW-DF2's tests of this slab with Cl, CO and an adatom, a finer k-mesh than the energies' moved an energy of adsorption by up to 0.01 eV (0.5%), a wider cell (where the site was the same) by 0.01 eV (0.6%), and more held layers by 0.07 eV (3.3%), where the percentages are of those energies' mean size.", "method": "Plane-wave PAW DFT in our DFT code. rev-vdW-DF2 made the structures and vibrations, from starts that learned potentials proposed, and r²SCAN+rVV10, optB88-vdW and RPBE are single points on those structures. optB88-vdW is close kin to rev-vdW-DF2, so their agreement shows little, and RPBE has no dispersion, so it binds large fragments too weakly. A star marks what is adsorbed. Each fragment is alone in its cell on a clean face, where a film that grows is crowded and rough. Energies are electronic, with no zero-point energy unless they say so. The slab is Ru64, with its lowest 32 atoms held, in a cell of 1.02 nm² by 22.5 Å, with a dipole correction. Its k-mesh is 2×2 shifted for structures and 3×3 shifted for energies, which are extrapolated from a Gaussian smearing of 0.2 eV. Each energy had a search for lower electronic states. rev-vdW-DF2's also tested for a magnet, and the other methods have spin only where it found one. Wavenumbers are with the slab held still, so by the reduced mass the stretch of a bond to one of its atoms is too low, by up to about half where that atom is much the lighter. Reactants and products are each at their lowest found, and apart, from runs that aren't among those timed here. Atoms count as bonded within 1.22 times the sum of their covalent radii plus 0.1 Å, and hollows of different stacking aren't told apart.", "search": "The learned potential PET-MAD began 18 scans and 40 guesses with the bonds half made, and refined the lowest, which it also tried at 24 other places. Another learned potential climbed from 32 copies of the lowest tops. DFT tried 2 of the lowest paths, and a lower one may exist. Moves between sites and conformers are taken to be faster than the step. One calculator jumped between all these structures, which is the likely cause of any warning on its trajectory's energy.", "known_errors": ["Against 15 barriers of small molecules on Ru, Rh, Ir and NiAl, derived from measurements (three are those of functionals that match molecular beams, one of them RPBE), the mean absolute error was 0.41 eV (46% of the mean size) in rev-vdW-DF2, 0.50 (55%) in r²SCAN+rVV10, 0.35 (39%) in optB88-vdW and 0.16 (18%) in RPBE. On average rev-vdW-DF2 put the 7 from the gas 0.56 eV (77%) too low, the 5 splittings on the surface 0.29 eV (31%) too low and the 3 recombinations 0.28 eV (22%) too high. In rev-vdW-DF2, 29 differences between them of over 0.2 eV (0.87 on average) were 58% off, and 86% had the right sign. So rev-vdW-DF2 missed our pass mark (0.2 eV and 25%, with differences under 50% off and 85% right in sign). RPBE met it. Trends between faces are barely tested. No measured case had a halogen, a precursor or a large ligand, or was on Mo or a silicide.", "A random 162 steps were searched again on PET-MAD alone, about three times as hard and from another seed. In rev-vdW-DF2 its top was over 0.1 eV lower (about 14% of a typical barrier) in 24, and that much higher in 11. Only 10 of the lower ones were converged saddles that lead to the products, and those were at most 0.5 eV lower.", "As a test of the program alone, VASP made r²SCAN+rVV10 single points on the same structures for 1099 steps of smaller fragments without spin. Its barriers differed from our DFT code's by a mean 0.004 eV (0.6% of their mean size), and by at most 0.03."], "outcome": "The top is a saddle that was converged on DFT's forces, with a negative curvature along its mode. DFT relaxations from its two sides gave the structures before and after it. Those could stop at 0.05 eV/Å, so either may be a shelf and no true minimum.", "top_above_the_reactants_eV": {"rev-vdW-DF2": 1.07, "r²SCAN+rVV10": 1.1, "optB88-vdW": 1.12, "RPBE": 1.09, "range": "0.05 eV, 5% of their mean size (0.05 eV without RPBE)"}, "reaction_energy_eV": {"rev-vdW-DF2": -0.18, "r²SCAN+rVV10": -0.25, "optB88-vdW": -0.13, "RPBE": -0.15, "range": "0.12 eV, 68% of their mean size (0.12 eV without RPBE)", "signs": "agree"}, "rates": {"about": "By transition-state theory, at kT/h over the highest in free energy of the top and the two sides, with no tunnelling, diffusion or count of equivalent paths. Where two fragments meet, a constant is per site, and is to be multiplied by both coverages. The adsorbate's atoms vibrate harmonically on a rigid slab, with imaginary modes and those under 50 cm⁻¹ raised to that, which understates the entropy of what is loosely bound.", "°C": [200, 300, 400], "forward": {"rev-vdW-DF2_zero_point_change_to_the_top_eV": -0.16, "rev-vdW-DF2_prefactor_over_the_top_at_300_°C_per_s": "1.3e+13", "log10_rate_constant_per_s": {"rev-vdW-DF2": [3.3, 5.1, 6.4], "r²SCAN+rVV10": [3.0, 4.8, 6.1], "optB88-vdW": [2.9, 4.7, 6.0], "RPBE": [3.2, 5.0, 6.3], "range": [0.4, 0.4, 0.4], "range_without_RPBE": [0.4, 0.4, 0.4]}}, "backward": {"rev-vdW-DF2_zero_point_change_to_the_top_eV": -0.04, "rev-vdW-DF2_prefactor_over_the_top_at_300_°C_per_s": "1.4e+13", "log10_rate_constant_per_s": {"rev-vdW-DF2": [0.1, 2.5, 4.1], "r²SCAN+rVV10": [-0.9, 1.6, 3.4], "optB88-vdW": [0.2, 2.5, 4.1], "RPBE": [0.3, 2.6, 4.2], "range": [1.2, 1.0, 0.8], "range_without_RPBE": [1.1, 0.9, 0.7]}}}, "in_rev-vdW-DF2": {"apart": {"NH*": "N to 3 Ru", "H*": "H to 3 Ru", "N*": "N to 3 Ru"}, "along_the_path": {"before": {"eV_against_the_top_on_the_structures_mesh": -1.08, "parting_N1–H2_Å": 1.03, "bonded": "N to 3 Ru"}, "top": {"eV_against_the_top_on_the_structures_mesh": 0.0, "parting_N1–H2_Å": 1.44, "bonded": "N to 3 Ru; H to 1 Ru"}, "after": {"eV_against_the_top_on_the_structures_mesh": -1.19, "parting_N1–H2_Å": 3.23, "bonded": "N to 3 Ru; H to 3 Ru"}}, "at_the_top": {"bonds_to_the_slab_Å": {"N1–Ru(s)": [1.94, 1.94, 2.0], "H2–Ru(s)": [1.71]}, "bader_charge_e": -0.75, "bader_charges_e": {"N1": -0.85, "H2": 0.09}, "work_function_eV": {"clean": 5.3, "with_it": 5.29}, "d_band_centre_of_the_bonded_atoms_when_clean_eV": -1.46, "largest_move_of_a_slab_atom_Å": 0.12, "wavenumbers_cm-1": "1217i 401 418 485 515 1678", "structure_Å": "N1 0.00 0.00 1.14; H2 -0.01 1.32 1.72; Ru(s) -1.43 -0.77 0.08; Ru(s) 0.00 1.68 0.05; Ru(s) 1.43 -0.76 0.08"}}, "run_times": ["a search for a fragment's poses with the learned potential PET-MAD (66 atoms): 71 s on 16 vCPUs (AMD EPYC).", "a search for a step's saddles with the learned potential PET-MAD (66 atoms): 209 s on 16 vCPUs (AMD EPYC).", "rev-vdW-DF2 search for a saddle and its ends in our DFT code, with the learned potential PET-MAD choosing the steps (66 atoms): 341 s on 16 vCPUs (AMD EPYC).", "rev-vdW-DF2 relaxation of a slab in our DFT code (64 atoms): 29 s on 16 vCPUs (AMD EPYC).", "rev-vdW-DF2 single point on a slab in our DFT code, with a search for lower electronic states, 3 runs (64 to 66 atoms): 16 to 310 s each on 16 vCPUs (AMD EPYC).", "r²SCAN+rVV10 single point on a slab in our DFT code, with a search for lower electronic states, 2 runs (64 to 66 atoms): 105 to 130 s each on 16 vCPUs (AMD EPYC).", "optB88-vdW single point on a slab in our DFT code, with a search for lower electronic states, 2 runs (64 to 66 atoms): 32 s each on 16 vCPUs (AMD EPYC).", "RPBE single point on a slab in our DFT code, with a search for lower electronic states, 2 runs (64 to 66 atoms): 24 to 26 s each on 16 vCPUs (AMD EPYC).", "searches for saddles and their ends with a learned potential, and not DFT (66 atoms): 12 s on one shared H100.", "rev-vdW-DF2 force constants of an adsorbate by finite differences in our DFT code (66 atoms): 115 s on 16 vCPUs (AMD EPYC)."]}